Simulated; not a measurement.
{"formula": "CoAs", "space_group": "Pnma", "property": "phonon spectrum", "method": {"name": "harmonic phonons by finite displacements in r²SCAN", "program": "The DFT code for the forces and phonopy 4.13 for the interpolation, with our own scripts for the force constants and sums", "known_error": "In our tests on crystals that r²SCAN makes magnetic metals, the highest optical frequency at Γ, without any longitudinal shift, was typically 4% from the measured one and at worst 19% (12 crystals), but it gave a stable ferromagnet (hcp Co) a large imaginary mode in two programs."}, "notes": ["The force constants are from frozen waves at 10 distinct wavevectors, on a superlattice that is at least 11 Å across.", "The electrons are smeared by 0.15 eV, which weakens any anomaly that comes from the Fermi surface.", "The sums over the modes are given whether or not the crystal survives to each temperature, and leave out anharmonicity, thermal expansion, the electrons' part and the spins' part.", "The k-points can move a metal's low modes far: in our tests a denser mesh raised one by half in one metal, and made a large imaginary one real in another.", "The spectrum is that of this magnetic state, and weak moments that the real metal lacks could hide an instability.", "An instability that the Fermi surface causes between the calculated wavevectors could be missed, as could a weak one to a uniform strain.", "The Debye temperature is that of a Debye spectrum with the same mean frequency, and can lie far from the usual one, which rests on the sound waves.", "The dispersion's lines are in the reciprocal axes of the conventional cell, and run from Γ up to the wave that doubles the primitive cell. A point with * is interpolated, which is least sure for the lowest branches, and can make a real mode imaginary.", "Wavevectors q are in the reciprocal axes of the conventional cell.", "The remaining notes are on the crystal's structure and ground state.", "r²SCAN puts the magnetic metals Cr, Fe and Co too low in energy beside many of their compounds, so one that has been made can seem unstable, most of all where that element is among its competing phases.", "r²SCAN can give a metal moments that are too large, or that the real one lacks, and can choose the wrong order."], "values": {"has_imaginary_modes": false, "highest_frequency_cm-1": 305, "optical_frequencies_at_gamma_cm-1": [120, 145, 147, 149, 149, 157, 166, 189, 193, 198, 207, 215, 215, 238, 241, 254, 257, 259, 276, 302, 303], "frequencies_at_zone_boundary_cm-1": {"q = (0, 0, 1/2)": [80, 80, 93, 93, 135, 135, 149, 149, 161, 161, 189, 189, 200, 200, 210, 210, 243, 243, 248, 248, 283, 283, 304, 304], "q = (1/2, 0, 1/2)": [93, 93, 112, 112, 116, 116, 132, 132, 182, 182, 193, 193, 222, 222, 227, 227, 232, 232, 232, 232, 281, 281, 285, 285], "q = (1/2, 0, 0)": [101, 101, 104, 104, 128, 128, 140, 140, 167, 167, 199, 199, 216, 216, 225, 225, 230, 230, 236, 236, 275, 275, 283, 283], "q = (0, 1/2, 0)": [106, 106, 137, 137, 140, 140, 157, 157, 174, 174, 183, 183, 208, 208, 216, 216, 250, 250, 262, 262, 264, 264, 303, 303], "q = (0, 1/2, 1/2)": [113, 113, 117, 117, 148, 148, 167, 167, 168, 168, 190, 190, 197, 197, 218, 218, 255, 255, 256, 256, 264, 264, 302, 302], "q = (1/2, 1/2, 0)": [120, 120, 120, 120, 160, 160, 160, 160, 189, 189, 189, 189, 212, 212, 212, 212, 244, 244, 244, 244, 275, 275, 275, 275], "q = (1/2, 1/2, 1/2)": [121, 121, 121, 121, 146, 146, 146, 146, 199, 199, 199, 199, 210, 210, 210, 210, 252, 252, 252, 252, 276, 276, 276, 276]}, "dispersion_cm-1": {"(ζ, 0, 0)": {"ζ = 0": [0, 0, 0, 120, 145, 147, 149, 149, 157, 166, 189, 193, 198, 207, 215, 215, 238, 241, 254, 257, 259, 276, 302, 303], "ζ = 1/8*": [27, 29, 47, 120, 141, 146, 146, 148, 155, 165, 190, 200, 202, 209, 213, 218, 235, 241, 252, 257, 257, 276, 299, 301], "ζ = 1/4*": [53, 57, 91, 122, 132, 137, 140, 145, 148, 172, 199, 206, 207, 213, 214, 224, 225, 239, 247, 249, 259, 278, 293, 296], "ζ = 3/8*": [78, 82, 119, 121, 125, 133, 133, 141, 142, 185, 193, 209, 211, 215, 217, 222, 231, 235, 239, 241, 265, 280, 285, 289], "ζ = 1/2": [101, 101, 104, 104, 128, 128, 140, 140, 167, 167, 199, 199, 216, 216, 225, 225, 230, 230, 236, 236, 275, 275, 283, 283]}, "(0, ζ, 0)": {"ζ = 0": [0, 0, 0, 120, 145, 147, 149, 149, 157, 166, 189, 193, 198, 207, 215, 215, 238, 241, 254, 257, 259, 276, 302, 303], "ζ = 1/8*": [35, 43, 67, 126, 133, 144, 150, 156, 163, 165, 188, 192, 193, 207, 213, 220, 241, 244, 255, 257, 260, 274, 301, 303], "ζ = 1/4*": [68, 82, 118, 125, 135, 140, 151, 160, 163, 178, 179, 189, 198, 201, 210, 221, 249, 249, 253, 260, 262, 271, 300, 304], "ζ = 3/8*": [91, 116, 121, 133, 134, 144, 149, 165, 174, 182, 184, 186, 187, 210, 212, 218, 250, 251, 258, 262, 263, 266, 300, 305], "ζ = 1/2": [106, 106, 137, 137, 140, 140, 157, 157, 174, 174, 183, 183, 208, 208, 216, 216, 250, 250, 262, 262, 264, 264, 303, 303]}, "(0, 0, ζ)": {"ζ = 0": [0, 0, 0, 120, 145, 147, 149, 149, 157, 166, 189, 193, 198, 207, 215, 215, 238, 241, 254, 257, 259, 276, 302, 303], "ζ = 1/8*": [21, 26, 37, 116, 142, 145, 148, 151, 163, 164, 186, 193, 199, 208, 210, 215, 238, 242, 254, 254, 264, 278, 302, 303], "ζ = 1/4*": [42, 50, 72, 108, 132, 147, 149, 152, 159, 174, 180, 193, 201, 203, 209, 214, 238, 243, 250, 253, 270, 283, 302, 304], "ζ = 3/8*": [62, 73, 95, 98, 123, 148, 149, 150, 155, 171, 183, 193, 195, 206, 207, 212, 240, 246, 246, 251, 277, 285, 303, 304], "ζ = 1/2": [80, 80, 93, 93, 135, 135, 149, 149, 161, 161, 189, 189, 200, 200, 210, 210, 243, 243, 248, 248, 283, 283, 304, 304]}}, "density_of_states": {"bin_width_cm-1": 20, "percent_of_modes": [0, 0, 1, 1, 3, 7, 9, 11, 7, 13, 12, 5, 14, 8, 6, 2]}, "mean_frequency_cm-1": 196, "mean_frequency_by_element_cm-1": {"Co": 196, "As": 195}, "debye_temperature_of_the_mean_frequency_K": 375, "widest_gap_cm-1": 0, "zero_point_energy_meV_per_atom": 36.4, "vibrational_free_energy_meV_per_atom": {"50 K": 36, "100 K": 34, "200 K": 19, "298 K": -6, "600 K": -125, "1000 K": -342}, "vibrational_entropy_J_per_K_mol_atoms": {"50 K": 1.6, "100 K": 7.7, "200 K": 20.0, "298 K": 28.8, "600 K": 45.5, "1000 K": 58.1}, "isochoric_heat_capacity_J_per_K_mol_atoms": {"50 K": 4.4, "100 K": 13.6, "200 K": 21.0, "298 K": 23.0, "600 K": 24.4, "1000 K": 24.8}, "isochoric_specific_heat_at_298_K_J_per_g_K": 0.344, "mean_on_site_force_constant_N_per_m": {"Co": 146, "As": 184}, "rms_displacement_along_one_axis_at_298_K_Å": {"Co": 0.071, "As": 0.065}, "rms_displacement_along_one_axis_at_0_K_Å": {"Co": 0.041, "As": 0.036}, "rms_displacement_by_axis_at_298_K_Å": {"Co": {"a": 0.063, "b": 0.077, "c": 0.073}, "As": {"a": 0.068, "b": 0.063, "c": 0.064}}}, "measured": ["Measured: Debye temperature 397 K (orthorhombic MnP-type, single crystal, calorimetric, heat capacity).", "Measured: standard entropy 32.2 J/(K·mol of atoms) (CoP type, 298 K).", "Measured: standard entropy 15.4 cal/(mol K) (CoP type, 298 K).", "Measured: standard entropy 15.4 cal/(mol K), or 32.2 J/(K·mol of atoms) (CoP type, 298 K)."], "structure": {"cell": {"a": 5.218, "b": 3.455, "c": 5.86}, "sites": [["Co", "4c", -0.0013, 0.25, 0.2054], ["As", "4c", 0.2034, 0.25, 0.5855]], "relaxed_in": "r²SCAN", "starting_structure": "a measured one from the Crystallography Open Database"}, "ground_state": {"method": "r²SCAN", "program": "dft", "energy_above_hull_meV_per_atom": 17, "magnetic_order": "ferromagnetic"}, "notes_on_the_results": {"notes": ["The zone's boundary is listed only where a wave doubles the cell. The softest mode there has 53% of its kinetic energy on As and 47% on Co, and moves the atoms mostly along b.", "The spectrum has no gap wider than 6 cm⁻¹.", "The forces are those of its calculated ferromagnetic order at 0 K."]}, "run_times": {"this_property": ["r²SCAN single point, 45 runs (spin-polarised): from 24 s (8 atoms, 1,024 k-points) to 10 min (32 atoms, 256 k-points) on 16 vCPUs (AMD EPYC), summing to 3.0 h.", "phonopy, phonon spectrum and thermal properties from given force constants (8 atoms): 2 s on 4 vCPUs (AMD EPYC).", "phonopy, phonon density of states from given force constants (8 atoms): 2 s on 4 vCPUs (AMD EPYC).", "phonopy, phonon dispersion from given force constants (8 atoms): 2 s on 4 vCPUs (AMD EPYC).", "Together these used 47 vCPU-hours."]}}